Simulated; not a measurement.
{"formula": "Zr2PdPt", "space_group": "Amm2", "property": "Bader charges", "method": {"name": "r²SCAN, with Bader's analysis of the density", "program": "our DFT code", "known_error": "In our tests on over 100 crystals, our DFT code's and VASP's mean charges of an element differed by 0.01 e in the median, and by about 0.3 e at most, in perchlorates, where our DFT code's match a calculation with all the electrons."}, "notes": ["A Bader charge is not an oxidation state: in a salt it's usually smaller, and in an alloy it also counts how the atoms share the space.", "Our own script averages the atoms' charges, and gives any maximum of the density on a bond between two like atoms of a non-metal or metalloid to those atoms.", "Electrons between the atoms, as in an electride, count as an atom's unless the density has a maximum there.", "The values leave out spin–orbit coupling."], "structure": {"cell": {"a": 4.302, "b": 3.412, "c": 10.397}, "sites": [["Zr", "2a", 0, 0, 0], ["Zr", "2b", 0.5, 0, 0.281], ["Pd", "2a", 0, 0, 0.7311], ["Pt", "2b", 0.5, 0, 0.5494]], "relaxed_in": "r²SCAN", "starting_structure": "a calculated one from the Open Quantum Materials Database"}, "values": {"mean_charges_e": {"Zr": 1.71, "Pd": -1.51, "Pt": -1.92}, "mean_basin_volumes_Å3": {"Zr": 14.0, "Pd": 22.9, "Pt": 25.5}}, "ground_state": {"method": "r²SCAN", "program": "our DFT code", "energy_above_hull_meV_per_atom": 0, "magnetic_order": "none"}, "run_times": {"this_property": ["Our DFT code, r²SCAN single point with Bader charges (4 atoms, 3,000 k-points): 45 s on 4 vCPUs (AMD EPYC)."]}}